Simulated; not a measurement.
{"film": "amorphous In–Ga–Zn oxide (In:Ga:Zn = 10:1:1)", "defect": "an oxygen vacancy", "method": "Plane-wave PAW DFT in VASP 6.6.1, with the potentials In_d, Ga_d_GW, Zn, O and H, at 450 eV, in a periodic amorphous cell of about 72 metal atoms, made self-consistent at the one k-point (¼, ¼, ¼). Each run begins with a rough one in PBEsol, which in a charged cell gives a BRMIX warning, as it starts from neutral atoms. Every run is a single point at a structure that r²SCAN relaxed in our DFT code, in a cell that a learned potential had quenched. A defect's structure is a minimum from a search about one site. It needn't be the lowest there, nor its charge the stable one. The cell has one defect for about 100 O, and a uniform background cancels any charge. Its O are matched to the perfect film's by the least movement, which also names any vacant site, and a distance from the defect is from the nearest of that site and its H. r²SCAN and LAK are meta-GGAs, and HSE06 is a screened hybrid. A shift is a core electron's binding energy, as XPS sees it, less its element's mean in the perfect cell. An initial-state shift has no hole, and is that of the depth of r²SCAN's 1s level, for the metals too. A shift with the hole comes from the cost in total energy of taking an electron from one atom's O 1s, In 3d, Ga 2p or Zn 2p shell and out of the cell, while the valence electrons relax, without spin, and the atoms and the other core electrons are held. That cost less the 1s level's depth is set against its mean over eight O, or two atoms of that metal, drawn at random from the perfect cell, and the difference is added to the initial-state shift. A defect's cell is aligned with the perfect one on the levels of the half of the atoms that lie furthest from the defect. The atoms described are any hydroxyl's O, the nearest metal to any H on metal and, where electrons are trapped, the nearby metal or pair of metals whose spheres gain most s electrons in r²SCAN. Beside an H, those must also match the metals that hold the electrons in our DFT code. If that leaves no O or no metal, the most changed one is added, which is that within 4 Å whose 1s level the defect moves most, up or down. In, Ga and Zn count as bonded to O within 2.65, 2.35 and 2.5 Å, and to H within 2.45, 2.2 and 2.25, and H to O within 1.3.", "film's_making": "The film is modelled by 7 cubic, periodic and stoichiometric cells of 177 atoms, with no surface and no hydrogen of their own. A learned potential cooled each from a melt, at 30 K/ps from 1,900 to 700 K, at no pressure. Most compositions were cooled more slowly, but those like this one then tend to crystallise. 1 more of this film's cells was dropped for beginning to crystallise. r²SCAN relaxed the cells to zero pressure, though a cube keeps a shear stress of about 1 GPa, and aged them: it put a vacancy (neutral, and +2) or a proton at each O, or a hydride beside each metal atom, relaxed, undid that and relaxed again, and kept any form that was over 0.04 eV lower with no O–O or metal–metal bond. A wider search can still find lower ones. A sputtered or ALD film isn't made so, and its structure may differ.", "known_errors": "An initial-state shift can have the wrong sign beside a defect: in our first 450 or so defects, r²SCAN's hole added 0.4 to 1.0 eV at a hydroxyl, and took 0.3 to 1.0 eV from a metal with trapped electrons, 0.2 ± 0.1 from a hydride's metal and 0.1 ± 0.2 from an O beside a vacancy. Beside a charged defect that was alone, with no free carriers, the shifts would be roughly 0.2 eV higher for each positive charge and lower for each negative one, which can be 100% of them, and that isn't added. The few drawn atoms leave the zero of the shifts with a hole unsure by about 0.04 eV, or 8% of a shift of 0.5 eV. In five defects' cells, a cutoff of 600 eV or four k-points moved r²SCAN's shifts by at most 0.01 eV, or 2% of their mean size. Between gases, such shifts were within about 5% of those of PySCF with all electrons, though each metal had only two or three gases. No larger cell was tried, and no second code has repeated a film.", "lab_check": "Against hydroxyls' measured O 1s shifts in eight crystalline hydroxides and oxyhydroxides, r²SCAN's were 14% (0.16 eV) off on average, mostly too small, which passes our bar of 25%. LAK's and HSE06's were 12% off. In amorphous InGaZnO₄, ZnGa₂O₄ and ZnAl₂O₄, seven separations of O 1s from a metal's line, less the same in that metal's own oxide, were 92% (0.23 eV) off in r²SCAN, which misses that bar, though the sources themselves scatter by 0.1 to 0.3 eV. The shifts of metal–metal bonds in GaSe and InSe had the right sign and were 33% too small, but are too few for a test. No shift at a vacancy or a hydride was checked.", "series": "XPS shifts: oxygen vacancies in amorphous In–Ga–Zn oxide (In:Ga:Zn = 10:1:1)", "cell": {"name": "cell 7, site 116", "atoms_with_no_defect": "In60 Ga6 Zn6 O105", "side_Å": 13.43, "film's_density_g/cm³": 6.57}, "charge": "0", "metals_about_the_vacant_site_in_the_perfect_film": "In3Ga", "atoms_within_4_Å_of_the_defect_or_described_below,_by_their_numbers_in_this_cell,_xyz_in_Å": "the vacant site: 0.00 0.00 0.00; Ga 62: -0.19 1.31 0.70; In 32: -1.98 -0.33 -0.84; In 16: 1.11 -0.19 -1.87; O 87: 1.42 -1.96 -0.78; O 81: 1.54 1.87 1.40; In 51: 0.27 -2.70 0.76; O 156: -1.65 -2.29 -0.13; O 168: -0.96 -0.46 -2.67; O 74: -0.85 1.21 2.47; O 104: -0.62 3.09 0.21; O 96: -3.02 1.40 -0.40; O 139: -0.98 -1.89 2.60; O 160: 0.80 1.68 -2.84; O 77: 3.14 0.58 -1.60; In 22: 3.25 1.59 0.25; Zn 71: -2.63 -2.28 1.58", "about_this_form": ["This form is a minimum in r²SCAN, but not in HSE06. Relaxing it in HSE06 in our DFT code led to another structure, with a move of 0.5 Å. All values here, HSE06's included, are at r²SCAN's structure.", "In r²SCAN this form's highest filled level lies 0.3 to 0.7 eV under the conduction edge. ", "The film doesn't go back once this defect is undone, so its changes include a lasting rearrangement."], "atoms": [{"line": "O 1s of atom 87", "is": "the most changed O within 4 Å", "neighbours_(and_how_many_O_each_metal_has)": "In at 2.06 Å (5 O), In at 2.10 Å (5 O), In at 2.17 Å (5 O)", "from_the_defect_Å": 2.54, "in_the_perfect_film": "In at 2.05 Å (5 O), In at 2.11 Å (5 O), In at 2.12 Å (6 O)", "moved_from_there_Å": 0.19, "initial-state_shift_in_r²SCAN_eV": 0.13, "of_which_the_change_from_the_perfect_film_eV": 0.3, "shift_with_the_hole_eV": {"r²SCAN": -0.07, "LAK": -0.07, "HSE06": -0.07}}, {"line": "Ga 2p of atom 62", "is": "a metal with a share of the trapped electrons", "neighbours": "O at 1.89, 1.89 and 1.95 Å; nearest metal In at 2.88 Å", "from_the_defect_Å": 1.5, "in_the_perfect_film": "O at 1.84, 1.85, 1.86, 2.01 and 2.21 Å; nearest metal In at 3.06 Å", "moved_from_there_Å": 0.36, "s_electrons_gained_in_r²SCAN": 0.13, "initial-state_shift_in_r²SCAN_eV": 0.19, "of_which_the_change_from_the_perfect_film_eV": 0.16, "shift_with_the_hole_eV": {"r²SCAN": -0.47, "LAK": -0.48, "HSE06": -0.51}}], "other_atoms_within_4_Å": {"columns": "the atom (and its neighbours), its distance from the defect in Å, its initial-state shift in r²SCAN, and the change in that from the perfect film, in eV", "rows": ["In 32 (4 O, was 5 O) 2.18 0.14 -0.09", "In 16 (5 O, was 6 O) 2.18 0.13 0.35", "O 81 (In3Ga) 2.80 0.26 0.20", "In 51 (5 O) 2.82 0.53 -0.29", "O 156 (In3Zn) 2.82 0.50 -0.28", "O 168 (In3Zn) 2.88 0.41 -0.05", "O 74 (In3Ga) 2.88 -0.01 -0.10", "O 104 (In2Ga) 3.16 -0.28 -0.10", "O 96 (In4, was In3Ga) 3.35 -0.06 -0.24", "O 139 (In2GaZn) 3.37 0.33 -0.26", "O 160 (In2Zn) 3.39 -0.08 0.05", "O 77 (In4) 3.57 0.06 0.11", "In 22 (5 O) 3.62 -0.19 -0.03", "Zn 71 (4 O) 3.82 0.15 -0.19"]}, "initial-state_shifts_in_r²SCAN_of_the_cell's_104_O": {"mean_change_from_the_perfect_film_of_the_10_within_4_Å_eV": -0.04, "greatest_eV": {"here": 0.68, "at_the_same_sites_in_the_perfect_film": 0.99}, "number_over_+0.8_eV": {"here": 0, "at_the_same_sites_in_the_perfect_film": 1}}, "mean_seconds_for_one_hole_on_16_vCPUs,_with_the_last_two_starting_from_r²SCAN's_orbitals": {"the start in PBEsol": 252, "r²SCAN": 404, "LAK": 623, "HSE06": 2865}, "run_times": ["r²SCAN ground state, with core levels and field gradients, in VASP, 2 runs (176 to 177 atoms): 795 to 959 s each on 16 vCPUs (AMD EPYC).", "single points with a core hole in r²SCAN, then LAK, then HSE06, in VASP, 2 runs (176 atoms): 3,640 to 4,650 s each on 16 vCPUs (Intel Xeon).", "LAK ground state, with core levels and field gradients, in VASP (176 atoms): 999 s on 16 vCPUs (AMD EPYC).", "HSE06 ground state, with core levels and field gradients, in VASP (176 atoms): 3,938 s on 16 vCPUs (AMD EPYC)."]}